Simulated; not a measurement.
{"formula": "Ni5PdBr12", "space_group": "C2/m", "property": "electric field gradients and quadrupole couplings", "method": {"name": "r²SCAN+U+rVV10 (U = 2.4 eV on Ni)", "program": "our DFT code", "known_error": "In our tests on 74 crystals, none a known magnet or with a U, 83 quadrupole couplings lay typically 10% from the measured ones, but small ones can be far off, and in four salts with nearly degenerate d orbitals Fe's Mössbauer splittings were mostly 1.6 to 3 times too large."}, "notes": ["The gradients are for atoms at rest. Vzz is the tensor's principal value of largest size. A coupling is the size of eQVzz/h, for the isotope's tabulated quadrupole moment Q (Stone, IAEA, INDC(NDS)-0833, 2021). A site's number counts its element's sites in the structure's order.", "The gradients are those of the magnetic state, whose order, uneven filling of the orbitals or slight distortion can give a site a gradient or an asymmetry that the structure's symmetry forbids. Where it makes a site's atoms differ, the largest is given. An NQR line leaves out the hyperfine field of that order, which would split it.", "The remaining notes are on the crystal's structure and ground state.", "r²SCAN+U+rVV10 can choose the wrong magnetic order, or give one to a crystal that really has none."], "caution": "Some of these results are doubtful; see the notes after them.", "structure": {"cell": {"a": 6.384, "b": 11.057, "c": 12.404, "beta": 99.88}, "sites": [["Ni", "2a", 0, 0, 0], ["Ni", "4g", 0, 0.3334, 0], ["Ni", "4h", 0, 0.1667, 0.5], ["Pd", "2d", 0, 0.5, 0.5], ["Br", "4i", 0.1963, 0, 0.6192], ["Br", "4i", 0.3722, 0, 0.1166], ["Br", "8j", 0.1279, 0.1666, 0.8838], ["Br", "8j", 0.2115, 0.3283, 0.6192]], "relaxed_in": "r²SCAN+U+rVV10 (U = 2.4 eV on Ni)", "starting_structure": "a calculated one from the Alexandria database"}, "values": {"sites": {"Ni1": {"Vzz_1e21_V_per_m2": 0.24, "asymmetry": 0.25, "isotope": "61Ni", "quadrupole_coupling_size_MHz": 0.948, "highest_NQR_line_MHz": 0.479}, "Ni2": {"Vzz_1e21_V_per_m2": 0.23, "asymmetry": 0.15, "isotope": "61Ni", "quadrupole_coupling_size_MHz": 0.918, "highest_NQR_line_MHz": 0.461}, "Ni3": {"Vzz_1e21_V_per_m2": 0.54, "asymmetry": 0.0, "isotope": "61Ni", "quadrupole_coupling_size_MHz": 2.13, "highest_NQR_line_MHz": 1.07}, "Pd": {"Vzz_1e21_V_per_m2": null}, "Br1": {"Vzz_1e21_V_per_m2": -5.9, "asymmetry": 0.76, "Vzz_axis": "at 47° to its shortest bond (to Ni)", "isotope": "79Br", "quadrupole_coupling_size_MHz": 44.1, "highest_NQR_line_MHz": 24.1}, "Br2": {"Vzz_1e21_V_per_m2": -5.99, "asymmetry": 0.0, "Vzz_axis": "at 56° to its shortest bond (to Ni)", "isotope": "79Br", "quadrupole_coupling_size_MHz": 44.7, "highest_NQR_line_MHz": 22.4}, "Br3": {"Vzz_1e21_V_per_m2": -6.05, "asymmetry": 0.0, "Vzz_axis": "at 56° to its shortest bond (to Ni)", "isotope": "79Br", "quadrupole_coupling_size_MHz": 45.1, "highest_NQR_line_MHz": 22.6}, "Br4": {"Vzz_1e21_V_per_m2": -5.9, "asymmetry": 0.76, "Vzz_axis": "at 47° to its shortest bond (to Ni)", "isotope": "79Br", "quadrupole_coupling_size_MHz": 44.0, "highest_NQR_line_MHz": 24.1}}}, "ground_state": {"method": "r²SCAN+U+rVV10", "program": "our DFT code", "energy_above_hull_meV_per_atom": 12, "magnetic_order": "ferrimagnetic"}, "notes_on_the_results": {"notes": ["In 10²¹ V/m², Vzz comes out as +0.31 (asymmetry 0.00) at Pd. That isn't given as a value, since it's what is left of large parts that cancel, on which our codes have disagreed.", "By Löwdin's projections, Br1's p orbital along the axis of Vzz holds 1.85 electrons, and the two across it 1.79 each on average; Br2's p orbital along the axis of Vzz holds 1.86 electrons, and the two across it 1.81 each on average; Br3's p orbital along the axis of Vzz holds 1.86 electrons, and the two across it 1.81 each on average. These counts move charge from anions to cations, so they compare only between sites with like neighbours, and to about 0.03 electron. In our tests an imbalance of under 0.2 electron followed the gradient poorly.", "The gradient at Ni1, Ni2 and Ni3 is less sure than the known error says. In our repeats of gradients over 0.3 × 10²¹ V/m² that passed our other checks, our DFT code's and VASP's sizes differed by over a quarter at 17 of 48 sites of Ni and 12 of 44 of Ir, against 4% of all others.", "The remaining notes are on the crystal's structure and ground state.", "The crystal has moments on Pd, which has no U, and in our tests on such compounds the gap in r²SCAN+U+rVV10 was typically a third of HSE06's."]}, "run_times": {"this_property": ["Our DFT code, r²SCAN+U+rVV10 single point with electric field gradients (18 atoms, 96 k-points, spin-polarised): 77 s on 16 vCPUs (Intel Xeon).", "Our DFT code, r²SCAN+U+rVV10 single point (18 atoms, 96 k-points, spin-polarised): 1.9 min on 16 vCPUs (Intel Xeon).", "Together these used 51 vCPU-minutes."]}}